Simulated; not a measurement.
{"formula": "MgAg3Au2", "space_group": "Cmmm", "property": "Bader charges", "method": {"name": "r²SCAN, with Bader's analysis of the density", "program": "our DFT code", "known_error": "In our tests on over 100 crystals, our DFT code's and VASP's mean charges of an element differed by 0.01 e in the median, and by about 0.3 e at most, in perchlorates, where our DFT code's match a calculation with all the electrons."}, "notes": ["Sites are numbered by element in the order of the structure's list, and are given only where an element's atoms differ by 0.05 e or more.", "A Bader charge is not an oxidation state: in a salt it's usually smaller, and in an alloy it also counts how the atoms share the space.", "Our own script averages the atoms' charges, and gives any maximum of the density on a bond between two like atoms of a non-metal or metalloid to those atoms.", "Electrons between the atoms, as in an electride, count as an atom's unless the density has a maximum there.", "The values leave out spin–orbit coupling."], "values": {"mean_charges_e": {"Mg": 1.61, "Ag": -0.11, "Au": -0.63}, "charges_of_unlike_sites_e": {"Ag1": -0.26, "Ag2": -0.04}, "mean_basin_volumes_Å3": {"Mg": 5.8, "Ag": 18.2, "Au": 21.9}}, "structure": {"cell": {"a": 4.061, "b": 12.262, "c": 4.184}, "sites": [["Mg", "2a", 0, 0, 0], ["Ag", "2c", 0.5, 0, 0.5], ["Ag", "4j", 0, 0.1674, 0.5], ["Au", "4i", 0, 0.3381, 0]], "relaxed_in": "r²SCAN", "starting_structure": "a calculated one from the Alexandria database"}, "ground_state": {"method": "r²SCAN", "program": "our DFT code", "energy_above_hull_meV_per_atom": 35, "magnetic_order": "none"}, "run_times": {"this_property": ["Our DFT code, r²SCAN single point with Bader charges (6 atoms, 768 k-points): 36 s on 4 vCPUs (Intel Xeon)."]}}